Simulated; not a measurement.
{"formula": "YMgPd4Ga2", "space_group": "P4/mmm", "property": "electric field gradients and quadrupole couplings", "method": {"name": "r²SCAN", "program": "our DFT code", "known_error": "In our tests on 74 crystals, 83 quadrupole couplings of various elements lay typically 10% from the measured ones, and within 25% four times in five, though small ones can be far off."}, "notes": ["The gradients are for atoms at rest. Vzz is the tensor's principal value of largest size. A coupling is the size of eQVzz/h, for the isotope's tabulated quadrupole moment Q (Stone, IAEA, INDC(NDS)-0833, 2021). A site's number counts its element's sites in the structure's order.", "The gradient at Pd is what is left of large parts that cancel. In our repeats of gradients over 0.3 × 10²¹ V/m² that passed our other checks, our DFT code's and VASP's sizes differed by over a quarter at 3 of 36 sites of Pd and 12 of 55 of Pt."], "caution": "Some of these results are doubtful; see the notes after them.", "values": {"sites": {"Y": {"Vzz_1e21_V_per_m2": 0.18, "asymmetry": 0.0}, "Mg": {"Vzz_1e21_V_per_m2": 0.4, "asymmetry": 0.0, "isotope": "25Mg", "quadrupole_coupling_size_MHz": 1.91, "highest_NQR_line_MHz": 0.572}, "Pd": {"Vzz_1e21_V_per_m2": -2.41, "asymmetry": 0.9, "isotope": "105Pd", "quadrupole_coupling_size_MHz": 38.4, "highest_NQR_line_MHz": 10.3}, "Ga1": {"Vzz_1e21_V_per_m2": -0.72, "asymmetry": 0.0, "Vzz_axis": "along c", "isotope": "69Ga", "quadrupole_coupling_size_MHz": 2.98, "highest_NQR_line_MHz": 1.49}, "Ga2": {"Vzz_1e21_V_per_m2": 2.41, "asymmetry": 0.0, "Vzz_axis": "along c", "isotope": "69Ga", "quadrupole_coupling_size_MHz": 9.94, "highest_NQR_line_MHz": 4.97}}}, "structure": {"cell": {"a": 4.514, "c": 6.439}, "sites": [["Y", "1a", 0, 0, 0], ["Mg", "1d", 0.5, 0.5, 0.5], ["Pd", "4i", 0, 0.5, 0.2704], ["Ga", "1b", 0, 0, 0.5], ["Ga", "1c", 0.5, 0.5, 0]], "relaxed_in": "r²SCAN", "starting_structure": "a calculated one from the Open Quantum Materials Database"}, "ground_state": {"method": "r²SCAN", "program": "our DFT code", "energy_above_hull_meV_per_atom": 84, "magnetic_order": "none"}, "notes_on_the_results": {"notes": ["By Löwdin's projections, Ga1's p orbital along the axis of Vzz holds 0.84 electrons, and the two across it 0.89 each on average; Ga2's p orbital along the axis of Vzz holds 0.83 electrons, and the two across it 0.83 each on average. These counts move charge from anions to cations, so they compare only between sites with like neighbours, and to about 0.03 electron. In our tests an imbalance of under 0.2 electron followed the gradient poorly.", "At Y, Mg and Pd, a coarser mesh of k-points may change the gradient by up to a quarter, or by 0.04 × 10²¹ V/m² where it is small.", "Where the asymmetry is near 1, Vzz's sign and axis say little."]}, "run_times": {"this_property": ["Our DFT code, r²SCAN single point with electric field gradients (8 atoms, 2,916 k-points): 24 s on 16 vCPUs (Intel Xeon).", "Our DFT code, r²SCAN single point with electric field gradients (8 atoms, 1,372 k-points): 33 s on 4 vCPUs (Intel Xeon).", "Our DFT code, r²SCAN single point (8 atoms, 640 k-points): 27 s on 4 vCPUs (Intel Xeon).", "Together these used 10 vCPU-minutes."]}}